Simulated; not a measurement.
{"formula": "V(PO4)F", "space_group": "P-1", "property": "infrared spectrum", "method": {"name": "r²SCAN+U (U = 1 eV on V), from the harmonic vibrations at Γ and the Born charges, with those charges from Berry phases, and with the electronic permittivity in HSE06", "program": "dft", "known_error": "In our tests of r²SCAN on 200 measured infrared and Raman lines of 41 crystals, half of the frequencies were within 1.6% and nine in ten within 7%, soft ones worst, but no intensity was compared with a measurement; none of those tests was on a magnet."}, "notes": ["In our tests HSE06's electronic permittivity was 5% below the measured one in MnO, and 7 to 25% below PBEsol+U's in four oxides.", "By symmetry, the optical modes are 18Ag, seen in Raman spectra alone; and 21Au, seen in infrared spectra alone.", "Only a few kinds of bond are examined in naming a mode's motion, so it may also stretch others.", "The lines are at their harmonic, transverse frequencies. Stability away from Γ wasn't calculated. Intensities are areas, averaged over directions and for a mole of the formula as it's written. A relative one has the largest as 100, and is null where symmetry forbids the line. Only the main shares of the kinetic energy are given.", "The remaining notes are on the crystal's structure and ground state.", "r²SCAN+U can choose the wrong magnetic order, or give one to a crystal that really has none.", "A U can give moments to a compound with one d electron that really has none, as it does the metal SrVO₃, and VO₂, whose ions really pair."], "caution": "Some of these results are doubtful; see the notes after them.", "structure": {"cell": {"a": 5.107, "b": 5.133, "c": 7.234, "alpha": 108.01, "beta": 109.4, "gamma": 94.69}, "sites": [["V", "1a", 0, 0, 0], ["V", "1h", 0.5, 0.5, 0.5], ["P", "2i", 0.1221, 0.4253, 0.7613], ["O", "2i", 0.1614, 0.2696, 0.9123], ["O", "2i", 0.1745, 0.6616, 0.4092], ["O", "2i", 0.1874, 0.7447, 0.8867], ["O", "2i", 0.3436, 0.3708, 0.6592], ["F", "2i", 0.32, 0.1509, 0.2658]], "relaxed_in": "r²SCAN+U (U = 1 eV on V)", "starting_structure": "a calculated one from the Alexandria database"}, "values": {"infrared_active_lines": 21, "strongest_line_cm-1": 894, "its_intensity_km_per_mol": 2010, "total_intensity_km_per_mol": 11325, "highest_polar_longitudinal_frequency_cm-1": 1241, "lines": [{"frequency_cm-1": 114, "symmetry": "Ag", "relative_intensity": null, "raman_active": true, "kinetic_energy": "O 76%"}, {"frequency_cm-1": 137, "symmetry": "Ag", "relative_intensity": null, "raman_active": true, "kinetic_energy": "O 69%, F 23%"}, {"frequency_cm-1": 142, "symmetry": "Ag", "relative_intensity": null, "raman_active": true, "kinetic_energy": "O 84%"}, {"frequency_cm-1": 148, "symmetry": "Au", "relative_intensity": 0, "raman_active": false, "kinetic_energy": "O 53%, V 41%"}, {"frequency_cm-1": 170, "symmetry": "Au", "relative_intensity": 1, "raman_active": false, "kinetic_energy": "O 71%, V 25%", "motion": "turns PO₄ groups"}, {"frequency_cm-1": 203, "symmetry": "Au", "relative_intensity": 3, "raman_active": false, "kinetic_energy": "O 35%, V 28%, F 24%"}, {"frequency_cm-1": 229, "symmetry": "Ag", "relative_intensity": null, "raman_active": true, "kinetic_energy": "O 52%, F 40%"}, {"frequency_cm-1": 238, "symmetry": "Au", "relative_intensity": 8, "raman_active": false, "kinetic_energy": "F 48%, O 36%"}, {"frequency_cm-1": 252, "symmetry": "Au", "relative_intensity": 5, "raman_active": false, "kinetic_energy": "F 39%, O 29%, V 25%"}, {"frequency_cm-1": 271, "symmetry": "Ag", "relative_intensity": null, "raman_active": true, "kinetic_energy": "F 62%, O 31%"}, {"frequency_cm-1": 287, "symmetry": "Au", "relative_intensity": 33, "raman_active": false, "kinetic_energy": "O 50%, V 46%"}, {"frequency_cm-1": 295, "symmetry": "Au", "relative_intensity": 35, "raman_active": false, "kinetic_energy": "V 51%, O 41%"}, {"frequency_cm-1": 304, "symmetry": "Ag", "relative_intensity": null, "raman_active": true, "kinetic_energy": "O 61%, F 27%"}, {"frequency_cm-1": 309, "symmetry": "Au", "relative_intensity": 21, "raman_active": false, "kinetic_energy": "V 38%, O 35%, F 23%"}, {"frequency_cm-1": 326, "symmetry": "Ag", "relative_intensity": null, "raman_active": true, "kinetic_energy": "O 66%, F 28%"}, {"frequency_cm-1": 327, "symmetry": "Au", "relative_intensity": 53, "raman_active": false, "kinetic_energy": "O 69%, V 27%"}, {"frequency_cm-1": 376, "symmetry": "Ag", "relative_intensity": null, "raman_active": true, "kinetic_energy": "O 76%, P 19%", "motion": "shifts PO₄ groups"}, {"frequency_cm-1": 382, "symmetry": "Au", "relative_intensity": 10, "raman_active": false, "kinetic_energy": "O 68%, V 24%", "motion": "bends PO₄ groups"}, {"frequency_cm-1": 412, "symmetry": "Ag", "relative_intensity": null, "raman_active": true, "kinetic_energy": "O 96%", "motion": "bends PO₄ groups"}, {"frequency_cm-1": 413, "symmetry": "Au", "relative_intensity": 10, "raman_active": false, "kinetic_energy": "O 36%, F 32%, V 29%"}, {"frequency_cm-1": 444, "symmetry": "Au", "relative_intensity": 22, "raman_active": false, "kinetic_energy": "F 70%, V 19%", "motion": "stretches V–F"}, {"frequency_cm-1": 455, "symmetry": "Ag", "relative_intensity": null, "raman_active": true, "kinetic_energy": "O 85%", "motion": "bends PO₄ groups"}, {"frequency_cm-1": 471, "symmetry": "Au", "relative_intensity": 8, "raman_active": false, "kinetic_energy": "V 57%, O 32%"}, {"frequency_cm-1": 480, "symmetry": "Au", "relative_intensity": 24, "raman_active": false, "kinetic_energy": "O 69%, V 26%", "motion": "bends PO₄ groups"}, {"frequency_cm-1": 511, "symmetry": "Ag", "relative_intensity": null, "raman_active": true, "kinetic_energy": "F 79%", "motion": "stretches V–F"}, {"frequency_cm-1": 562, "symmetry": "Ag", "relative_intensity": null, "raman_active": true, "kinetic_energy": "O 67%, P 29%", "motion": "bends PO₄ groups"}, {"frequency_cm-1": 571, "symmetry": "Au", "relative_intensity": 11, "raman_active": false, "kinetic_energy": "O 52%, P 29%, V 19%", "motion": "bends PO₄ groups"}, {"frequency_cm-1": 590, "symmetry": "Ag", "relative_intensity": null, "raman_active": true, "kinetic_energy": "O 71%, P 29%", "motion": "bends PO₄ groups"}, {"frequency_cm-1": 621, "symmetry": "Au", "relative_intensity": 5, "raman_active": false, "kinetic_energy": "O 63%, P 20%, V 17%", "motion": "bends PO₄ groups"}, {"frequency_cm-1": 624, "symmetry": "Ag", "relative_intensity": null, "raman_active": true, "kinetic_energy": "O 64%, P 34%", "motion": "bends PO₄ groups"}, {"frequency_cm-1": 657, "symmetry": "Au", "relative_intensity": 10, "raman_active": false, "kinetic_energy": "O 63%, P 20%, V 17%", "motion": "bends PO₄ groups"}, {"frequency_cm-1": 894, "symmetry": "Au", "relative_intensity": 100, "raman_active": false, "kinetic_energy": "O 59%, P 39%", "motion": "stretches P–O antisymmetrically"}, {"frequency_cm-1": 946, "symmetry": "Au", "relative_intensity": 98, "raman_active": false, "kinetic_energy": "O 60%, P 39%", "motion": "stretches P–O antisymmetrically"}, {"frequency_cm-1": 960, "symmetry": "Ag", "relative_intensity": null, "raman_active": true, "kinetic_energy": "O 67%, P 33%", "motion": "stretches P–O antisymmetrically"}, {"frequency_cm-1": 972, "symmetry": "Ag", "relative_intensity": null, "raman_active": true, "kinetic_energy": "O 64%, P 36%", "motion": "stretches P–O antisymmetrically"}, {"frequency_cm-1": 1028, "symmetry": "Au", "relative_intensity": 64, "raman_active": false, "kinetic_energy": "O 72%, P 26%", "motion": "stretches P–O"}, {"frequency_cm-1": 1066, "symmetry": "Ag", "relative_intensity": null, "raman_active": true, "kinetic_energy": "O 97%", "motion": "stretches P–O symmetrically"}, {"frequency_cm-1": 1070, "symmetry": "Au", "relative_intensity": 43, "raman_active": false, "kinetic_energy": "O 80%, P 18%", "motion": "stretches P–O"}, {"frequency_cm-1": 1155, "symmetry": "Ag", "relative_intensity": null, "raman_active": true, "kinetic_energy": "O 64%, P 35%", "motion": "stretches P–O antisymmetrically"}]}, "ground_state": {"method": "r²SCAN+U", "program": "dft", "energy_above_hull_meV_per_atom": 6, "magnetic_order": "ferromagnetic"}, "notes_on_the_results": {"notes": ["The second strongest line, at 946 cm⁻¹, is 98% as strong as the strongest, so a small error could make them change places.", "The Born charges, as means over directions and each element's atoms, are 5.57 for V, 5.25 for P, −2.36 for O and −1.37 for F. A line's dipole needn't follow from the mean Born charges, since their principal values run from 3.58 to 7.33 for V, from 4.25 to 6.22 for P, from −5.40 to −1.02 for O and from −2.93 to −0.57 for F.", "The remaining notes are on the crystal's structure and ground state.", "The crystal lies 6 meV per atom above another structure of this formula, one from the Materials Project in space group C2/c."]}, "run_times": {"this_property": ["r²SCAN+U finite-difference Γ-point phonons with their ground state (14 atoms, 180 k-points, spin-polarised): 32 min on 16 vCPUs (Intel Xeon).", "r²SCAN+U single point with Berry-phase polarisation, 43 runs (14 atoms, 320 k-points, spin-polarised): 23 to 78 s each on 16 vCPUs, summing to 39 min.", "HSE06 single point (14 atoms, 60 k-points, spin-polarised): 4.1 min on 16 vCPUs (Intel Xeon).", "HSE06 DFPT permittivity and Born charges with their ground state (14 atoms, 60 k-points, further k-points of its own for the field's response, spin-polarised): 8.0 min on 32 vCPUs (Intel Xeon).", "Together these used 24 vCPU-hours."]}}